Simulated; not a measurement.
{"material": "Pm-3m MgAg(100) on Cmcm HfGe₂(010)", "family": "joints between two conductors", "design": {"substrate": "HfGe2", "film": "MgAg", "fit": 1}, "method": "One abrupt interface between two stoichiometric slabs in vacuum, at 0 K, with the film strained to the substrate. Indices are on the axes of each space group's standard setting. Each crystal was relaxed beforehand in r²SCAN+rVV10 in VASP. The learned potential PET-MAD ranked its faces and endings, and with D3 chose the arrangement, and but for magnetic metals and some other magnets set the film's thinning and inner displacements and each slab's far face, which DFT holds as they are. r²SCAN+rVV10 in our DFT code (PAW, 480 eV, dipole correction) relaxed up to 6 Å on each side of the interface, and the same atoms of each slab alone, for up to three pairs of endings. The values are those of the pair with the highest work of separation less the cost of its two cuts, which is the potential's less what the bare slabs gain in DFT.", "check_against_measurements": {"summary": "The works were compared with published values for 30 pairs. The 6 pairs of solid elements, whose values rest on estimated surface energies, were 0.27 J/m² off (root mean square), but the 24 of a metal on a carbide, nitride or boride, mostly measured as liquid drops and then raised by 28% (the median by which the solid metals' calculated surface energies exceed their liquids' measured surface tensions), were 1.3 J/m² too high on average, and their differences hardly beat predicting none (1.15 against 1.26 J/m²). The work functions of 41 faces, nearly all of elements, were 0.31 eV off, and 0.11 eV too low on average. Works between other compounds, and the distance, are unchecked. About a fifth of the library was added after this comparison: most of its magnets, ordered alloys and semimetals, every crystal of over 24 atoms, and those with Pr, Nd or a noble gas.", "properties": {"work of separation": {"bar": "missed, with an error in a change of 1.18 J/m², against a bar of 0.45 and 1.44 for predicting no change", "least_change_taken_as_resolved": "1.45 J/m²"}, "contact potential": {"bar": "missed, with an error in a change of 0.41 eV, against a bar of 0.30 and 0.82 for predicting no change", "least_change_taken_as_resolved": "0.45 eV"}}}, "warnings": ["Nothing tests how far the two crystals would react in time, or whether this interface could be grown. Other faces, endings or oxygen contents can give very different values."], "substrate": {"formula": "HfGe2", "space_group": "Cmcm", "lattice_lengths_A": [3.78, 14.938, 3.733], "face": "(010)", "cells_in_the_ending": 1, "outer_planes_before_relaxing": "Hf, Ge at 0.7 Å, Ge at 2.5 Å", "on_the_relaxed_bare_face": "each element's outermost atom lies at a depth of 0.0 Å for Ge and 0.2 Å for Hf", "bare_work_function_eV": 3.89}, "film": {"formula": "MgAg", "space_group": "Pm-3m", "lattice_lengths_A": [3.286, 3.286, 3.286], "face": "(100)", "cells_in_the_ending": 1, "outer_planes_before_relaxing": "Ag, Mg at 1.6 Å", "on_the_relaxed_bare_face": "each element's outermost atom lies at a depth of 0.0 Å for Ag and 1.5 Å for Mg", "note": "The lattice lengths are the unstrained crystal's, and the bare levels the strained film's.", "bare_work_function_eV": 4.22}, "fit": "5 cells of MgAg(100) on 4 of HfGe₂(010), with [02-1] along [001], in 56.4 Å² and 88 atoms; the film is strained by +2.9% and +1.6% in the plane and −2.8% along its normal", "values": {"work_of_separation_J_per_m2": 2.23, "shortest_distance_across_A": 2.65, "contact_potential_eV": 0.33}, "standard_errors": {}, "definitions": {"work_of_separation_J_per_m2": "The energy to part the interface into two relaxed slabs, with the film still strained.", "shortest_distance_across_A": "The shortest distance between an atom of the substrate and one of the film.", "contact_potential_eV": "The film's work function less the substrate's, on the bare faces that join."}, "search": ["the learned potential PET-MAD, with D3's dispersion, relaxed 32 placings of 4 pairs of endings, and has a work of separation of 2.00 J/m² for this one", "HfGe₂ ends, before relaxing and in one cell of its face, in Hf, Ge at 0.7 Å, Ge at 2.5 Å", "MgAg ends, before relaxing and in one cell of its face, in Ag, Mg at 1.6 Å"], "other_endings": ["in the same DFT with HfGe₂ ending in Ge₂, Hf at 2.2 Å, Ge at 2.9 Å and MgAg ending in Mg, Ag at 1.6 Å, which ranks 0.23 J/m² behind: contact potential −1.72 eV and work of separation 1.96 J/m², with a bare work function of 5.22 eV for HfGe₂, a bare work function of 3.50 eV for MgAg and Mg–Ge nearest across (its joined cell's furthest atom, of Mg, moved 0.17 Å)", "in the same DFT with MgAg ending in Mg, Ag at 1.6 Å, which ranks 0.48 J/m² behind: contact potential −0.38 eV and work of separation 1.73 J/m², with a bare work function of 3.50 eV for MgAg and Mg–Ge nearest across (its joined cell's furthest atom, of Ge, moved 1.28 Å; less sure, for a rearranged joined cell)"], "bonding": "shortest distance across 2.65 Å (Ag–Ge, the film's atom first); contacts within 1.17 times their covalent radii and 0.7 Å of both atoms' shortest: Ag–Ge 8.9 per nm² at 2.65–2.68 Å, Ag–Hf 14.2 per nm² at 2.87–3.34 Å", "structure": {"cell_A": [[7.466, 0.0, 0.0], [0.0, 7.559, 0.0], [0.0, 0.0, 40.32]], "symbols": "Ge Ge Hf Ge Ge Hf Ge Ge Hf Ge Ge Hf Ge Ge Hf Ge Ge Hf Ge Ge Hf Ge Ge Hf Ge Ge Hf Ge Ge Hf Ge Ge Hf Ge Ge Hf Ge Ge Hf Ge Ge Hf Ge Ge Hf Ge Ge Hf Mg Ag Mg Ag Mg Ag Mg Ag Mg Ag Mg Ag Mg Ag Mg Ag Mg Ag Mg Ag Mg Ag Mg Ag Mg Ag Mg Ag Mg Ag Mg Ag Mg Ag Mg Ag Mg Ag Mg Ag", "substrate_atoms": 48, "positions_from_the_learned_potential_A": [[0.93, 1.9, 7.26], [2.8, 3.79, 7.28], [2.8, 1.89, 9.56], [0.93, 3.78, 9.93], [2.8, 0.0, 11.82], [0.93, 1.89, 12.52], [0.93, 3.78, 14.66], [2.8, 1.89, 14.67], [2.81, 3.68, 16.8], [0.72, 1.89, 17.67], [2.8, 1.89, 19.16], [0.96, 7.56, 19.73], [0.93, 5.68, 7.26], [2.8, 0.01, 7.28], [2.8, 5.67, 9.56], [0.93, 7.56, 9.93], [2.8, 3.78, 11.82], [0.93, 5.67, 12.52], [0.93, 7.56, 14.66], [2.8, 5.67, 14.67], [2.79, 0.09, 16.79], [1.1, 5.65, 17.69], [2.81, 5.68, 20.37], [0.92, 3.75, 19.74], [4.67, 1.9, 7.26], [6.54, 3.79, 7.28], [6.53, 1.89, 9.56], [4.67, 3.78, 9.93], [6.53, 0.0, 11.82], [4.67, 1.89, 12.52], [4.67, 3.78, 14.66], [6.53, 1.89, 14.67], [6.52, 3.89, 16.79], [4.88, 1.89, 17.67], [6.53, 1.89, 20.48], [4.68, 0.04, 19.74], [4.67, 5.68, 7.26], [6.54, 0.01, 7.28], [6.53, 5.67, 9.56], [4.67, 7.56, 9.93], [6.53, 3.78, 11.82], [4.67, 5.67, 12.52], [4.67, 7.56, 14.66], [6.53, 5.67, 14.67], [6.53, 7.44, 16.79], [4.5, 5.68, 17.69], [6.53, 5.67, 19.3], [4.63, 3.78, 19.73], [5.05, 1.17, 33.06], [4.31, 6.46, 31.57], [5.06, 1.17, 29.94], [4.31, 6.46, 28.39], [5.06, 1.17, 26.79], [4.24, 6.46, 25.22], [4.98, 1.26, 23.42], [4.56, 6.3, 22.29], [6.55, 5.7, 33.06], [5.8, 3.44, 31.57], [6.55, 5.7, 29.94], [5.8, 3.44, 28.39], [6.55, 5.7, 26.79], [5.77, 3.34, 25.2], [6.56, 5.71, 23.97], [5.97, 3.73, 22.28], [2.07, 7.22, 33.06], [1.32, 4.95, 31.57], [2.07, 7.22, 29.94], [1.32, 4.95, 28.39], [2.07, 7.22, 26.79], [1.43, 4.93, 25.22], [2.16, 7.28, 23.53], [1.07, 5.12, 22.28], [3.56, 4.19, 33.06], [2.82, 1.92, 31.57], [3.56, 4.19, 29.94], [2.82, 1.92, 28.39], [3.56, 4.19, 26.79], [2.83, 1.93, 25.18], [3.48, 4.09, 23.45], [2.74, 1.87, 21.8], [0.58, 2.68, 33.06], [7.3, 0.41, 31.57], [0.58, 2.68, 29.94], [7.3, 0.41, 28.39], [0.58, 2.68, 26.79], [7.29, 0.51, 25.22], [0.64, 2.62, 23.51], [7.2, 0.16, 22.33]], "relaxed_positions_A": [[0.93, 1.9, 7.26], [2.8, 3.79, 7.28], [2.8, 1.89, 9.56], [0.93, 3.78, 9.93], [2.8, 0.0, 11.82], [0.93, 1.89, 12.52], [0.93, 3.78, 14.66], [2.8, 1.89, 14.67], [2.8, 3.67, 16.81], [0.74, 1.89, 17.68], [2.8, 1.89, 19.15], [0.95, 7.57, 19.79], [0.93, 5.68, 7.26], [2.8, 0.01, 7.28], [2.8, 5.67, 9.56], [0.93, 7.56, 9.93], [2.8, 3.78, 11.82], [0.93, 5.67, 12.52], [0.93, 7.56, 14.66], [2.8, 5.67, 14.67], [2.8, 0.12, 16.81], [1.11, 5.66, 17.71], [2.81, 5.67, 20.36], [0.92, 3.75, 19.81], [4.67, 1.9, 7.26], [6.54, 3.79, 7.28], [6.53, 1.89, 9.56], [4.67, 3.78, 9.93], [6.53, 0.0, 11.82], [4.67, 1.89, 12.52], [4.67, 3.78, 14.66], [6.53, 1.89, 14.67], [6.53, 3.91, 16.82], [4.86, 1.89, 17.68], [6.53, 1.89, 20.46], [4.68, 0.04, 19.8], [4.67, 5.68, 7.26], [6.54, 0.01, 7.28], [6.53, 5.67, 9.56], [4.67, 7.56, 9.93], [6.53, 3.78, 11.82], [4.67, 5.67, 12.52], [4.67, 7.56, 14.66], [6.53, 5.67, 14.67], [6.53, 7.44, 16.82], [4.49, 5.68, 17.71], [6.53, 5.67, 19.24], [4.65, 3.77, 19.79], [5.05, 1.16, 33.16], [4.3, 6.45, 31.67], [5.05, 1.15, 30.04], [4.3, 6.45, 28.49], [5.05, 1.15, 26.89], [4.22, 6.47, 25.28], [4.94, 1.22, 23.58], [4.5, 6.28, 22.35], [6.54, 5.69, 33.16], [5.8, 3.42, 31.67], [6.54, 5.69, 30.04], [5.8, 3.42, 28.49], [6.54, 5.69, 26.89], [5.78, 3.33, 25.27], [6.54, 5.69, 24.04], [5.95, 3.67, 22.34], [2.06, 7.2, 33.16], [1.32, 4.93, 31.67], [2.06, 7.2, 30.04], [1.32, 4.93, 28.49], [2.06, 7.2, 26.89], [1.4, 4.91, 25.28], [2.13, 7.32, 23.64], [1.11, 5.1, 22.35], [3.56, 4.18, 33.16], [2.81, 1.91, 31.67], [3.56, 4.18, 30.04], [2.81, 1.91, 28.49], [3.56, 4.18, 26.89], [2.81, 1.91, 25.33], [3.49, 4.05, 23.61], [2.79, 1.89, 21.82], [0.57, 2.67, 33.16], [7.29, 0.4, 31.67], [0.57, 2.67, 30.04], [7.29, 0.4, 28.49], [0.57, 2.67, 26.89], [7.3, 0.49, 25.28], [0.68, 2.6, 23.6], [7.16, 0.16, 22.36]], "largest_force_eV_per_A": 0.036}, "run_times": ["structure search with the learned potential PET-MAD and D3 (88 atoms): 115 s on 16 vCPUs (AMD EPYC).", "r²SCAN+rVV10 relaxation of a slab in our DFT code, 7 runs (40 to 88 atoms): 35 to 455 s each on 16 vCPUs (Intel Xeon).", "r²SCAN+rVV10 single point of a slab in our DFT code, 7 runs (40 to 88 atoms): 23 to 333 s each on 16 vCPUs (Intel Xeon)."]}